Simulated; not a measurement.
{"formula": "Hf2Mn3Ge", "space_group": "R-3m", "property": "magnetic ground state among collinear orders", "method": {"name": "r²SCAN", "program": "dft", "known_error": "On metals of V to Ni other than oxides and halides in our tests, it told rightly whether a magnet has a net moment or is an antiferromagnet in 82 of 96, made strong magnets' net moments 14% too large on average, and gave moments to 13 of 22 that have no magnetic order. Its competing phases and elements may have used any of our builds. Put on one zero, their energies agreed within 0.13 meV per atom in nine of ten, but about one magnetic run in fifty ended in another state."}, "notes": ["The moments are spins alone, and a site's is that within a sphere whose radius is about 0.4 of its atom's shortest bond.", "The values with spin–orbit coupling rest on a further run, with no atom moved and the spins started along c. All the others leave it out.", "Moments that are too large can reverse the polarisation's sign, as they do in iron.", "In our tests r²SCAN made most magnetic metals' net moments too large, a few by over half. A weak moment can be several times too large, and even a large one may not be real.", "r²SCAN's large moments on Mn made several metals' volumes over 5% too large in our tests."], "caution": "Some of these results are doubtful; see the notes after them.", "structure": {"cell": {"a": 5.079, "c": 12.687}, "sites": [["Hf", "6c", 0, 0, 0.377], ["Mn", "9d", 0.5, 0, 0.5], ["Ge", "3a", 0, 0, 0]], "relaxed_in": "r²SCAN", "starting_structure": "a calculated one from the Alexandria database"}, "values": {"magnetic_order": "ferrimagnetic", "kind_of_order_is_decided_in_this_method": true, "net_moment_μB_per_formula_unit": 1.65, "magnetisation_T": 0.2, "site_moments_μB": {"Hf": -0.32, "Mn": [2.85, -3.01]}, "spin_polarisation_at_fermi_level_percent": -18, "with_spin_orbit": {"sizes_of_spin_moments_μB": {"Hf": 0.32, "Mn": {"from": 2.86, "to": 3.0}}, "net_spin_moment_μB_per_formula_unit": 1.68}, "without_it_on_the_same_k_points": {"sizes_of_spin_moments_μB": {"Hf": 0.32, "Mn": {"from": 2.86, "to": 3.0}}, "net_spin_moment_μB_per_formula_unit": 1.65}, "list_of_orders": [{"order": "the ground state's order (spins opposed in 2/3 of the Mn–Mn pairs at 2.60 Å, 2/3 at 4.39 Å and 2/3 at 4.50 Å)", "energy_meV_per_magnetic_atom": -19.1}, {"order": "spins opposed in 2/3 of the Mn–Mn pairs at 2.60 Å, 1/3 at 4.39 Å and 2/3 at 4.50 Å", "energy_meV_per_magnetic_atom": -12.4}, {"order": "spins opposed in 1/3 of the Mn–Mn pairs at 2.60 Å, 2/3 at 4.39 Å and 2/3 at 4.50 Å", "energy_meV_per_magnetic_atom": -3.4}, {"order": "spins opposed in 2/3 of the Mn–Mn pairs at 2.60 Å, 2/3 at 4.39 Å and 1/3 at 4.50 Å", "energy_meV_per_magnetic_atom": -1.0}, {"order": "parallel spins on Mn with Hf opposed", "energy_meV_per_magnetic_atom": 0}]}, "ground_state": {"method": "r²SCAN", "program": "dft", "energy_above_hull_meV_per_atom": 91}, "notes_on_the_results": {"notes": ["By their coarse meshes of k-points, the list's energies can be several meV off.", "The polarisation is averaged over about 0.1 eV, and is negative since it favours the minority spin.", "Another structure of this formula, one from Alexandria in space group P6_3/mmc, lies 41 meV per atom below the crystal.", "Spins are opposed in 2/3 of the Mn–Mn pairs at 2.54 Å.", "This is the lowest state found from nine collinear starts. The list's distances and energies, per Mn, are from rougher runs with fewer k-points, on the structure relaxed from parallel spins. With the two compared states relaxed and with the full k-points, this state lies 61 meV per Mn below the state whose large Mn spins are parallel. The list leaves out further states, from +33 up.", "By our own fit to the orders' energies, the couplings compete. So a non-collinear order, which this search leaves out, is likely to be lower.", "In its magnetic order, a distortion strains the crystal by up to 1.7% and shifts atoms by up to 0.02 Å, which is averaged out in the structure that is given."]}}